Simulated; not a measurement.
{"formula": "CuAlTeSe", "space_group": "Cc", "property": "point defect", "of": {"defect": "Mg on Cu's site"}, "method": {"name": "r²SCAN supercell at one k-point, searched from several starting structures in PBEsol, corrected for its size, and set against HSE06's band edges", "program": "VASP 6.6.1, with our DFT code for the band edges and the permittivity, and pydefect 0.10.1 for the correction"}, "notes": ["Charges from +1 to −1 were calculated, in a supercell of 48 atoms whose images lie 10.8 Å apart. There, at one mean-value k-point, away from Γ, VASP relaxed eleven defect structures with PBEsol, and then, with r²SCAN, the best at each charge that the defect held. A relaxation stops, often at its first step in the second functional, once it is predicted to gain under 4 meV more in the first or 8 meV in the second, and that gain is counted. One that runs out of steps may have up to 50 meV left. The size correction (after Kumagai and Oba) uses a static permittivity of 9.6 to 9.9 by axis.", "This Mg has its usual valence at a charge of +1, so at −1 the last electrons may be trapped on the host's atoms beside it, or lie in its own 3s shell. Only the nearest neighbours are listed, so longer bonds may be left out.", "The remaining notes are on the crystal's structure and ground state.", "r²SCAN puts Cu's and Ag's filled d levels too high, so such a compound's gap is typically 0.6 to 1.1 eV too narrow, and can close."], "caution": "Some of these results are doubtful; see the notes after them.", "values": {"host_band_gap_eV": 2.16, "stable_charges": [1, -1], "further_charges_may_be_stable": true, "transition_levels": [{"charges": "+1/-1", "above_valence_band_eV": 2.01, "below_conduction_band_eV": 0.15}], "formation_energy_with_fermi_level_at_valence_band_top_eV": {"+1": 0.01, "-1": 4.03}, "formation_energy_with_fermi_level_in_mid_gap_eV": 1.09, "growth_for_these_energies": {"favours_the_defect": "most", "chemical_potentials_from_elements_at_0_K_eV": {"Mg": -2.15, "Cu": 0.0}, "in_equilibrium_with": ["the phases into which the crystal would decompose, in its place", "elemental Cu", "solid CuAlSe₂ from the Materials Project", "solid MgAl₂Se₄ (structure by analogy)"]}}, "structure": {"cell": {"a": 8.228, "b": 8.225, "c": 7.037, "beta": 124.99}, "sites": [["Cu", "4a", 0, 0.1375, 0], ["Al", "4a", 0.0245, 0.3869, 0.499], ["Te", "4a", 0.1355, 0.1218, 0.7498], ["Se", "4a", 0.1385, 0.3758, 0.2491]], "relaxed_in": "r²SCAN", "starting_structure": "a calculated one from the Open Quantum Materials Database"}, "ground_state": {"method": "r²SCAN", "program": "our DFT code", "energy_above_hull_meV_per_atom": 16, "magnetic_order": "none"}, "notes_on_the_results": {"notes": ["Aligned by the mean electrostatic potential, HSE06's valence-band top lies 0.59 eV below r²SCAN's, and its conduction-band bottom 0.06 eV above r²SCAN's, whose gap is 1.52 eV with the supercell's settings. These values leave out spin–orbit coupling, which narrows the ground state's gap by 0.05 eV. Unless it is said below, a deep level stays put while those edges move, so its depth changes by that edge's shift.", "The level (+1/−1) is where those two charges cross, but the charge 0 may be stable between them, since the search for a trapped electron found only one that has at most a quarter of its orbital on any one atom, and whose depth this method can't give. The charge of −1 may not be stable at all, since the state at a charge of 0 may lie lower.", "At a charge of +1, it has 2 Se at 2.55 Å and 2 Te at 2.72 Å, where Cu had 2 Se at 2.44 Å and 2 Te at 2.57 Å. At a charge of −1, it has 2 Se at 2.55 to 2.62 Å, 2 Te at 2.72 to 3.01 Å and 2 Al at 2.92 to 3.06 Å, where Cu had 2 Se at 2.44 Å and 2 Te at 2.57 Å, and lies 0.7 Å off the site.", "These energies put the crystal 16 meV per atom above its competing phases of other formulas, which is within the functional's error, so it is taken as level with them, which narrows the chemical potentials' range or fixes them.", "These further numbers aren't settled. By r²SCAN's own states, at +1, 0 and −1, (+1/0) lies 0.02 eV inside the conduction band. At a charge of 0 the search for a trapped electron found one that is bound by 0.07 eV, but only 17% of it lies on its leading atom. The distortion that traps the electron costs 0.93 eV, so that its light would peak at 1.16 eV."], "on_the_method": {"known_error": "Twenty donors' levels were 0.15 eV from measured ones on average, but the seven deeper than 0.1 eV were 0.4 off and the worst 1.4; formation energies were 0.5 eV off for Schottky and Frenkel pairs, nearly all in halides, and a like calculation of neutral oxygen vacancies was 0.8 eV off."}}, "run_times": {"this_property": ["Our DFT code, r²SCAN single point (8 atoms, 60 k-points): 10 s on 4 vCPUs (Intel Xeon).", "Our DFT code, HSE06 single point with band energies (8 atoms, 60 k-points, bands at 3 k-points): 89 s on 16 vCPUs (Intel Xeon).", "Our DFT code, r²SCAN single point with band energies (8 atoms, 100 k-points, bands at 4 k-points): 20 s on 4 vCPUs (Intel Xeon).", "Our DFT code, r²SCAN DFPT Γ-point phonons, permittivity and Born charges with their ground state (8 atoms, 75 k-points, 320-point k-mesh for the density and further k-points of its own for the field's response): 83 s on 16 vCPUs (AMD EPYC).", "pydefect, finite-size charge corrections, 16 runs: 2 to 4 s each on 4 vCPUs (Intel Xeon), summing to 35 s.", "Its runs, timed or not, include those on the perfect crystal, and any on an element, but not those behind its hull of competing phases."]}}